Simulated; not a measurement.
{"title": "First ligand exchange, on hydroxylated hexagonal La₂O₃(0001), with 10.0 OH per nm²: TiCl₄ binds at O–H and loses Cl as HCl", "sort": "first ligand exchange", "process": "Steps of this sort occur in a precursor's half-cycle of atomic layer deposition. These molecules and this surface are one of many combinations that were calculated for comparison, and need not be a working process.", "equation": "O–H* + TiCl₄ → O–TiCl₃* + HCl", "notation": "A star marks what is bound to the surface.", "surface": "hydroxylated hexagonal La₂O₃(0001), with 10.0 OH per nm²", "molecules": ["TiCl₄, titanium tetrachloride", "HCl, hydrogen chloride"], "series": [{"series": "on several surfaces: TiCl₄ binds at X–H and loses Cl as HCl", "what_changes": "the surface", "here": "hydroxylated hexagonal La₂O₃(0001), with 10.0 OH per nm²"}, {"series": "on hydroxylated hexagonal La₂O₃(0001), with 10.0 OH per nm²: MCl₄ binds at O–H and loses Cl as HCl", "what_changes": "the central atom M", "here": "Ti"}, {"series": "on hydroxylated hexagonal La₂O₃(0001), with 10.0 OH per nm²: TiL₄ binds at O–H and loses L as HL", "what_changes": "the ligand L", "here": "Cl"}], "method": {"slab": "The slab was cut from the bulk crystal, with 2 layers of five planes, of which the lowest is held. Water was split on it, at places that were sought with the learned potential PET-MAD and ranked in r²SCAN+rVV10. Its top layer is an oxyhydroxide, with one OH in twelve buried. Its back is bare and relaxed. The cell has r²SCAN+rVV10's own lattice constants. The ending has many forms. This is the lowest that a search found in this cell, and an adsorbate may bring about a lower one. For this record DFT relaxed all but the 45 held atoms of the slab's 108 (La₃₆H₁₂O₆₀), in a periodic cell of 11.79 by 11.79 Å at 120° (1.20 nm²) that is 30 Å high.", "dft": "Plane-wave PAW DFT in our DFT code, with a cutoff of 540 eV (around which the plane waves fade out), the Γ point alone, Gaussian smearing of 0.01 eV and a dipole correction. Each gas is one molecule in a box, at the same cutoff. Structures were converged on r²SCAN+rVV10's own forces, to 0.03 eV/Å unless a doubt says otherwise, by our optimiser, in which a learned potential only chooses the next point. Each energy is then a single point with a search for lower electronic states, magnetic ones included. The values in HSE06-D3(BJ), rev-vdW-DF2, RPBE and ωB97M-V are such single points on r²SCAN+rVV10's structures, and not those methods' own minima or saddles. RPBE has no dispersion term, so can put a state that dispersion binds, as it does a large adsorbed molecule, far too high.", "search": "Paths were searched with the potential PET-MAD (PET-MAD-S 1.6, learned from r²SCAN without spin), with D3(BJ) added. From 32 choices of reacting atoms it relaxed 210 poses with the bonds half made, tried to climb from 35 of them to saddles, and drove the bonds from 20 other starts, and found 7 paths, repeats included. The choices were of these sorts: at an OH bonded to two La, with that group's own hydrogen; at an OH bonded to three La, with that group's own hydrogen; at an OH bonded to three La, with the proton of a neighbour, an OH bonded to two La; at an OH bonded to two La, with the proton of a neighbour, an OH bonded to three La; at an OH bonded to three La, with that group's own hydrogen, from a start that also touches an OH bonded to three La. A second learned potential made 159 further searches for saddles and relaxed 200 poses of the adsorbed gas. 5 of the lowest paths were then tried in DFT. The record gives one that runs downhill from the gas if there is one, and otherwise the lowest, preferring those without side reactions. Each saddle has a negative curvature in DFT, and was followed down on both sides. A lower path, or another reaction altogether, may exist. Any barrier between the gas and the path's start wasn't searched for in DFT.", "zero_point_terms": "They are harmonic, from the vibrations of 15 atoms at and around the reacting bonds, with all the others held. Each is for r²SCAN+rVV10's own states, and needn't suit a method whose value is between others.", "warnings": "The optimiser's points go through the program's interface for dynamics, which can warn of a trajectory's energy whenever the search jumps to an unrelated structure. A real change of electronic state at a given structure shows against its single point, and is then listed as a doubt."}, "known_errors": ["This sort of step missed our check against measurements. Against 4 measured apparent activation energies, of silanes with silica's OH and of water with Al–CH₃, with zero-point terms added, r²SCAN+rVV10 was off by 0.27 eV on average (31% of their mean size), and too low in 2. On the same structures the error was 0.26 eV (30%) in HSE06-D3(BJ), 0.28 eV (33%) in rev-vdW-DF2, 0.48 eV (56%) in RPBE. Of 5 differences over 0.3 eV between those cases, r²SCAN+rVV10 had the right sign in 3, and was off by 0.45 eV (55%) on average. One reference was measured in supercritical CO₂, and one is our slope through two measured rates. No barrier of a metal precursor, or on a nitride, was checked. As a rough test of energies, one molecule's ligand exchanges in r²SCAN+rVV10 released this share of a whole cycle's measured heat, which includes the film's condensation: 72% for Al₂O₃.", "In 97 random steps of this kind, searched with one potential, a second search with twice the tries found a path more than 0.1 eV lower, or one with no barrier, in 16, where barriers averaged 0.9 eV. Three slower ones hadn't ended, and neither search can find a mechanism that wasn't among its routes.", "On our structures, mostly of non-metals, VASP's single points repeated 133 of r²SCAN+rVV10's barriers to 0.008 eV on average (1% of their mean size), and 159 reaction energies to 0.012 eV (1%). A finer k-mesh moved such values by under 0.01 eV on average (under 1%), and by 0.17 eV at most.", "Energies are electronic ones, extrapolated to no smearing, with no zero-point, thermal or entropy terms and no spin–orbit coupling. They hold for this slab and coverage, and the slab's size wasn't varied for this case."], "doubts": ["Some of these results are doubtful; see the notes after them."], "reacting_bonds": {"site_and_mechanism": "at an OH bonded to three La, with the proton of a neighbour, an OH bonded to two La", "bonds_to_form": ["H104–Cl110", "Ti109–O93"], "bonds_to_break": ["O101–H104"], "pairs_that_the_search_drew_together": ["H96–O101"], "bonds_free_to_break_or_stay": ["Ti109–Cl110", "O93–H96"]}, "outcome": "One saddle was found on the path. The path's end lies 1.09 eV above the saddle, so the whole step needs more than its barrier. The path's largest rise is from the adsorbed complex to the products apart.", "values": [{"quantity": "barrier, for a part of the step", "definition": "The energy of the saddle less that of the adsorbed complex. The path itself starts 0.25 eV above the latter, and no barrier between those two was calculated.", "eV": {"r²SCAN+rVV10": 0.86, "HSE06-D3(BJ)": 0.82, "rev-vdW-DF2": 0.66, "RPBE": 0.25, "ωB97M-V": 1.05}, "agreement": "The slab's 4 methods with dispersion span 0.39 eV, or 45% of r²SCAN+rVV10's value.", "zero_point_term_to_add_eV": {"r²SCAN+rVV10": 0.01}}, {"quantity": "saddle's energy from the gas, for a part of the step", "definition": "The energy of the saddle less that of the reactants apart. It's negative where the saddle lies below the gas's level.", "eV": {"r²SCAN+rVV10": -2.7, "HSE06-D3(BJ)": -3.14, "rev-vdW-DF2": -2.43, "RPBE": -1.43, "ωB97M-V": -2.77}, "agreement": "The slab's 4 methods with dispersion agree on the sign, and span 0.71 eV, or 26% of r²SCAN+rVV10's value. RPBE, without dispersion, has the same sign as r²SCAN+rVV10.", "zero_point_term_to_add_eV": {"r²SCAN+rVV10": 0.07}}, {"quantity": "largest rise"}, {"quantity": "adsorption energy", "definition": "The energy of the adsorbed complex less that of the reactants apart. It's negative where the gas binds. The value includes a change of the surface's own, in which La55–O82, O65–La77, La75–O91 and O91–H94 parted. Only places near the reacting sites were searched.", "eV": {"r²SCAN+rVV10": -3.57, "HSE06-D3(BJ)": -3.96, "rev-vdW-DF2": -3.09, "RPBE": -1.67, "ωB97M-V": -3.82}, "agreement": "The slab's 4 methods with dispersion agree on the sign, and span 0.87 eV, or 24% of r²SCAN+rVV10's value. RPBE, without dispersion, has the same sign as r²SCAN+rVV10.", "zero_point_term_to_add_eV": {"r²SCAN+rVV10": 0.06}}, {"quantity": "reaction energy", "definition": "The energy of the products apart less that of the reactants apart. It's negative where the step releases energy. The surface after was relaxed from this path's end, and may not be in its lowest form.", "eV": {"r²SCAN+rVV10": -1.48, "HSE06-D3(BJ)": -1.85, "rev-vdW-DF2": -1.35, "RPBE": -0.86, "ωB97M-V": -1.68}, "agreement": "The slab's 4 methods with dispersion agree on the sign, and span 0.50 eV, or 34% of r²SCAN+rVV10's value. RPBE, without dispersion, has the same sign as r²SCAN+rVV10.", "zero_point_term_to_add_eV": {"r²SCAN+rVV10": -0.1}}, {"quantity": "reaction energy to the lowest product found", "definition": "The same equation's energy, to the lowest product of a separate search over sites and conformers, which a learned potential proposed and DFT relaxed. No path to that product was calculated. This case's series take this value. Its route or site, before it relaxed: at an OH bonded to three La, with that group's own hydrogen, from a start that also touches an OH bonded to three La. In it O89 is bonded to Ti109, La77, La75 and La80; O92 is bonded to H95, Ti109, La80 and La73; Ti109 is bonded to O89, O101, O92, Cl110, Cl112 and Cl113.", "eV": {"r²SCAN+rVV10": -2.4, "HSE06-D3(BJ)": -2.78, "rev-vdW-DF2": -2.06, "RPBE": -0.97, "ωB97M-V": -2.52}, "agreement": "The slab's 4 methods with dispersion agree on the sign, and span 0.72 eV, or 30% of r²SCAN+rVV10's value. RPBE, without dispersion, has the same sign as r²SCAN+rVV10."}, {"quantity": "reaction energy before anything leaves", "definition": "The energy of the path's end less that of the reactants apart.", "eV": {"r²SCAN+rVV10": -1.62, "HSE06-D3(BJ)": -2.02, "rev-vdW-DF2": -1.47, "RPBE": -0.89, "ωB97M-V": -1.81}, "agreement": "The slab's 4 methods with dispersion agree on the sign, and span 0.55 eV, or 34% of r²SCAN+rVV10's value. RPBE, without dispersion, has the same sign as r²SCAN+rVV10.", "zero_point_term_to_add_eV": {"r²SCAN+rVV10": -0.07}}, {"quantity": "desorption energy of what leaves", "definition": "The energy of the products apart less that of the path's end. It includes the surface's relaxation afterwards, and no barrier to it was searched for.", "eV": {"r²SCAN+rVV10": 0.14, "HSE06-D3(BJ)": 0.17, "rev-vdW-DF2": 0.13, "RPBE": 0.03, "ωB97M-V": 0.12}, "agreement": "The slab's 4 methods with dispersion agree on the sign, and span 0.05 eV, or 36% of r²SCAN+rVV10's value.", "zero_point_term_to_add_eV": {"r²SCAN+rVV10": -0.03}}], "notes": ["Where two minima follow each other on the path, the saddle between them wasn't located. They can differ in conformation or in bonding.", "No rate is given, since the barrier or the vibrations that were calculated don't support one."], "states": {"about": "All of these are r²SCAN+rVV10's, unless a key names another method. An atom's number is its place in the cell, and a bonded neighbour is any atom within about 1.3 times the sum of the covalent radii, which at a saddle can be a mere contact. Energies count from the surface before the step, with any arriving gas far away. An imaginary wavenumber is from DFT's curvature along a direction that the optimiser's model gave, so its size is a lower limit. Stiff vibrations are the harmonic ones above 1300 cm⁻¹, of the atoms around the reacting bonds alone. A slab's gap and edges are those of the whole thin slab at its k-points, surface states and underside included, so they aren't the material's own. Where a molecule has no bound empty level, its LUMO is a state of its box. The dipole is the whole cell's, and is positive where its positive end is on top.", "in_order": [{"state": "the surface before the step", "is": "a minimum", "lengths_Å": {"O101–H104": 0.96, "H96–O101": 2.12, "O93–H96": 0.97}, "stiff_vibrations_per_cm": [3709, 3827, 3847], "bonded_neighbours_Å": {"O93": "H96 0.97, La74 2.48, La78 2.57", "H96": "O93 0.97", "O101": "H104 0.96, La80 2.48, La78 2.50", "H104": "O101 0.96"}, "bader_charges_e": {"O93": -1.32, "H96": 0.56, "O101": -1.28, "H104": 0.53}, "gap_eV": {"r²SCAN+rVV10": 3.76, "HSE06-D3(BJ)": 4.39}, "band_edges_from_the_vacuum_eV": {"r²SCAN+rVV10": {"highest_filled": -4.61, "lowest_empty": -0.85}, "HSE06-D3(BJ)": {"highest_filled": -5.22, "lowest_empty": -0.83}}, "dipole_e_Å": 0.69}, {"state": "the arriving gas", "is": "a molecule of TiCl₄", "lengths_Å": {"Ti109–Cl110": 2.17}, "bonded_neighbours_Å": {"Ti109": "Cl113 2.17, Cl110 2.17, Cl111 2.17, Cl112 2.17", "Cl110": "Ti109 2.17"}, "bader_charges_e": {"Ti109": 2.03, "Cl110": -0.51}, "homo_lumo_gap_eV": {"r²SCAN+rVV10": 4.07, "HSE06-D3(BJ)": 5.11}}, {"state": "the adsorbed complex", "is": "a minimum off the path, the lowest that was found with the gas whole, which may lie at another site", "energy_eV": -3.57, "lengths_Å": {"Ti109–Cl110": 2.45, "Ti109–O91": 1.69, "Cl110–La75": 3.31}, "stiff_vibrations_per_cm": [3670, 3743, 3801], "bonded_neighbours_Å": {"La75": "O70 2.40, O89 2.42, O82 2.42, O69 2.44, O87 2.51, O65 2.58, Cl110 3.31", "O91": "Ti109 1.69, La79 2.50, La76 2.52", "Ti109": "O91 1.69, Cl111 2.30, Cl113 2.33, Cl112 2.35, Cl110 2.45", "Cl110": "Ti109 2.45, La75 3.31"}, "bader_charges_e": {"La75": 2.15, "O91": -1.09, "Ti109": 2.11, "Cl110": -0.71, "sum over the atoms from the gas": -0.57}, "gap_eV": {"r²SCAN+rVV10": 2.51, "HSE06-D3(BJ)": 3.72}, "dipole_e_Å": -0.62, "other_bonds_since_the_reactants": "La75–Cl110, O82–H94 and O91–Ti109 formed, and La55–O82, O65–La77, La75–O91 and O91–H94 parted"}, {"state": "the path's start", "is": "a minimum", "energy_eV": -3.31, "lengths_Å": {"H104–Cl110": 3.25, "Ti109–O93": 1.69, "O101–H104": 0.97, "H96–O101": 1.03, "Ti109–Cl110": 2.37, "O93–H96": 2.56}, "other_bonds_since_the_reactants": "La81–Cl111 formed, and La80–O88 parted"}, {"state": "the saddle", "is": "a saddle", "energy_eV": -2.7, "lengths_Å": {"H104–Cl110": 1.9, "Ti109–O93": 1.68, "O101–H104": 1.02, "H96–O101": 0.97, "Ti109–Cl110": 3.71, "O93–H96": 2.28}, "angles_deg": {"O101–H104–Cl110": 167, "Ti109–Cl110–H104": 66, "Cl110–Ti109–O93": 85, "H96–O93–Ti109": 93}, "imaginary_wavenumber_per_cm": 61, "stiff_vibrations_per_cm": [1595, 2739, 3631, 3761], "bonded_neighbours_Å": {"O93": "Ti109 1.68, La74 2.68, La78 2.78", "H96": "O101 0.97", "O101": "H96 0.97, H104 1.02, La80 2.57, La78 2.76", "H104": "O101 1.02", "Ti109": "O93 1.68, Cl113 2.23, Cl111 2.25, Cl112 2.26", "Cl110": "none"}, "bader_charges_e": {"O93": -1.08, "H96": 0.61, "O101": -1.28, "H104": 0.62, "Ti109": 2.08, "Cl110": -0.76}, "gap_eV": {"r²SCAN+rVV10": 2.24, "HSE06-D3(BJ)": 3.37}, "dipole_e_Å": -0.53}, {"state": "intermediate 1", "is": "a minimum", "energy_eV": -3.19, "lengths_Å": {"H104–Cl110": 1.99, "Ti109–O93": 1.67, "O101–H104": 1.0, "H96–O101": 0.97, "Ti109–Cl110": 5.65, "O93–H96": 2.42}, "other_bonds_since_the_reactants": "La75–Cl110 formed"}, {"state": "the path's end", "is": "a minimum", "energy_eV": -1.62, "lengths_Å": {"H104–Cl110": 1.29, "Ti109–O93": 1.66, "O101–H104": 4.79, "H96–O101": 0.96, "Ti109–Cl110": 4.66, "O93–H96": 2.74}, "stiff_vibrations_per_cm": [2832, 3793, 3842], "bonded_neighbours_Å": {"O93": "Ti109 1.66, La74 2.68, La78 2.73", "H96": "O101 0.96", "O101": "H96 0.96, La80 2.50, La78 2.51, La75 2.95", "H104": "Cl110 1.29", "Ti109": "O93 1.66, Cl111 2.24, Cl112 2.24, Cl113 2.26", "Cl110": "H104 1.29"}, "bader_charges_e": {"O93": -1.03, "H96": 0.55, "O101": -1.31, "H104": 0.31, "Ti109": 2.07, "Cl110": -0.34}, "gap_eV": {"r²SCAN+rVV10": 1.79, "HSE06-D3(BJ)": 2.92}, "dipole_e_Å": -0.14, "other_bonds_since_the_reactants": "La75–O101 formed"}, {"state": "the surface after the step", "is": "a minimum", "lengths_Å": {"Ti109–O93": 1.66, "H96–O101": 0.96, "O93–H96": 2.73}, "stiff_vibrations_per_cm": [3781, 3839], "bonded_neighbours_Å": {"O93": "Ti109 1.66, La74 2.68, La78 2.72", "H96": "O101 0.96", "O101": "H96 0.96, La80 2.50, La78 2.51, La75 2.93", "Ti109": "O93 1.66, Cl113 2.24, Cl112 2.25, Cl111 2.25"}, "bader_charges_e": {"O93": -1.04, "H96": 0.55, "O101": -1.32, "Ti109": 2.07}, "gap_eV": {"r²SCAN+rVV10": 1.87, "HSE06-D3(BJ)": 2.99}, "band_edges_from_the_vacuum_eV": {"r²SCAN+rVV10": {"highest_filled": -5.46, "lowest_empty": -3.59}, "HSE06-D3(BJ)": {"highest_filled": -6.08, "lowest_empty": -3.09}}, "dipole_e_Å": 0.11, "other_bonds_since_the_reactants": "La75–O101 formed"}, {"state": "the leaving gas", "is": "a molecule of HCl", "lengths_Å": {"H104–Cl110": 1.28}, "stiff_vibrations_per_cm": [2971], "bonded_neighbours_Å": {"H104": "Cl110 1.28", "Cl110": "H104 1.28"}, "bader_charges_e": {"H104": 0.29, "Cl110": -0.29}, "homo_lumo_gap_eV": {"r²SCAN+rVV10": 7.77, "HSE06-D3(BJ)": 8.29}}]}, "structures": {"about": "Positions in Å of the reacting groups and the atoms that hold them, with the vacuum along +z. The slab is periodic in its plane, so two bonded atoms may be printed a cell apart. The minima and saddles are r²SCAN+rVV10's.", "the path's start": "La74 2.18 7.98 15.92; La75 -3.96 11.57 15.77; La78 0.04 10.97 15.76; La80 -2.19 8.06 15.65; La81 3.79 11.68 15.93; O93 1.59 9.92 17.57; H96 -0.45 8.38 17.68; O101 -1.12 9.17 17.67; H104 -1.14 9.45 18.60; Ti109 1.86 10.16 19.22; Cl110 0.51 12.10 19.51; Cl111 3.77 11.58 19.15; Cl112 3.38 8.42 19.68; Cl113 0.27 8.98 20.42", "the saddle": "La74 2.09 8.00 15.93; La75 -3.90 11.61 15.75; La78 0.01 11.02 15.69; La80 -2.13 8.01 15.80; La81 3.82 11.66 15.82; O93 1.46 9.85 17.75; H96 -0.66 9.05 18.01; O101 -1.36 9.62 17.64; H104 -1.50 10.35 18.35; Ti109 1.71 9.95 19.41; Cl110 -1.44 11.89 19.44; Cl111 2.29 12.06 19.92; Cl112 3.59 8.76 19.83; Cl113 0.14 8.75 20.45", "the path's end": "La74 2.03 7.99 15.89; La75 -3.73 11.63 15.89; La78 -0.02 11.02 15.71; La80 -2.10 8.01 15.91; La81 3.93 11.54 15.74; O93 1.29 9.77 17.76; H96 -1.42 9.90 18.22; O101 -1.70 10.04 17.31; H104 -0.90 10.67 21.99; Ti109 1.46 9.83 19.41; Cl110 -1.19 11.64 22.77; Cl111 1.79 11.97 19.97; Cl112 3.22 8.56 19.99; Cl113 -0.43 9.01 20.33"}, "notes_on_the_results": {"doubts": ["O101–H104 parted between intermediate 1 and the path's end, where no saddle was located, so the saddles given are those of other parts of the step.", "By the adsorbed complex, O65–La77 and O91–H94 parted too. The equation doesn't show that, and the energies include it.", "This path's product lies 0.9 eV above the lowest that was found in r²SCAN+rVV10, so the rise to it is this path's alone, and the step's may be far lower."]}, "run_times": ["search for the step's paths with the learned potential PET-MAD and D3(BJ) (113 atoms): 3,544 s on 16 vCPUs (Intel Xeon).", "first guesses at the step's saddles with the learned potential PET-MAD and D3(BJ) (113 atoms): 415 s on 16 vCPUs (AMD EPYC).", "searches for saddles and their ends with a learned potential, and not DFT, 3 runs (113 atoms): 23 to 318 s each on one shared H100.", "turning groups about their bonds, with no energies: 3 s on 4 vCPUs (AMD EPYC).", "relaxations with a learned potential, and not DFT, 2 runs (111 to 113 atoms): 50 s each on one shared H100.", "checks of the proposed structures with the learned potential PET-MAD and D3(BJ), 2 runs (113 atoms): 54 to 449 s each on 8 vCPUs (AMD EPYC).", "r²SCAN+rVV10 relaxation in our DFT code, with the learned potential PET-MAD choosing the steps, 11 runs (108 to 113 atoms): 48 to 295 s each on 16 vCPUs (AMD EPYC, Intel Xeon).", "r²SCAN+rVV10 single point in our DFT code, with a search for lower electronic states, 15 runs (108 to 113 atoms): 64 to 274 s each on 16 vCPUs (AMD EPYC, AMD EPYC 9755, Intel Xeon).", "r²SCAN+rVV10 relaxation of a molecule in our DFT code, with the learned potential PET-MAD choosing the steps, 2 runs (2 to 5 atoms): 19 s each on 8 vCPUs (AMD EPYC).", "r²SCAN+rVV10 single point of a molecule in our DFT code, with a search for lower electronic states, 2 runs (2 to 5 atoms): 27 to 29 s each on 8 vCPUs (AMD EPYC, AMD EPYC 9755).", "r²SCAN+rVV10 search for saddles and their ends in our DFT code, with the learned potential PET-MAD choosing the steps, 3 runs (113 atoms): 684 to 3,213 s each on 16 vCPUs (AMD EPYC, Intel Xeon).", "search for the lowest product with the learned potential PET-MAD and D3(BJ) (113 atoms): 467 s on 16 vCPUs (AMD EPYC).", "relaxations with the learned potential PET-MAD and D3(BJ) (111 atoms): 116 s on 16 vCPUs (Intel Xeon).", "rev-vdW-DF2 single point in our DFT code, with a search for lower electronic states, 2 runs (108 to 111 atoms): 60 to 65 s each on 16 vCPUs (AMD EPYC).", "RPBE single point in our DFT code, with a search for lower electronic states, 2 runs (108 to 111 atoms): 53 to 97 s each on 16 vCPUs (AMD EPYC, Intel Xeon).", "HSE06-D3(BJ) single point in our DFT code, with a search for lower electronic states (111 atoms): 17 s on one H100.", "ωB97M-V single point in our DFT code, with a search for lower electronic states (111 atoms): 36 s on one H100.", "rev-vdW-DF2 single point of a molecule in our DFT code, with a search for lower electronic states, 2 runs (2 to 5 atoms): 17 to 20 s each on 8 vCPUs (AMD EPYC, Intel Xeon).", "RPBE single point of a molecule in our DFT code, with a search for lower electronic states, 2 runs (2 to 5 atoms): 7 to 10 s each on 8 vCPUs (AMD EPYC, Intel Xeon).", "HSE06-D3(BJ) single point of a molecule in our DFT code, with a search for lower electronic states, 2 runs (2 to 5 atoms): 18 to 30 s each on 8 vCPUs (AMD EPYC, Intel Xeon).", "ωB97M-V single point of a molecule in our DFT code, with a search for lower electronic states, 2 runs (2 to 5 atoms): 44 to 73 s each on 8 vCPUs (AMD EPYC).", "HSE06-D3(BJ) single point in our DFT code, with a search for lower electronic states (108 atoms): 20 s on one H200.", "ωB97M-V single point in our DFT code, with a search for lower electronic states (108 atoms): 35 s on one H200.", "rev-vdW-DF2 single points on 4 structures in our DFT code, with a search for lower electronic states (113 atoms): 312 s on 16 vCPUs (AMD EPYC).", "RPBE single points on 4 structures in our DFT code, with a search for lower electronic states (113 atoms): 483 s on 16 vCPUs (Intel Xeon).", "HSE06-D3(BJ) single points on 4 structures in our DFT code, with a search for lower electronic states (113 atoms): 62 s on one H100.", "ωB97M-V single points on 4 structures in our DFT code, with a search for lower electronic states (113 atoms): 193 s on one H100.", "r²SCAN+rVV10 force constants by finite differences in our DFT code, 5 runs (108 to 113 atoms): 574 to 830 s each on 16 vCPUs (AMD EPYC).", "r²SCAN+rVV10 force constants by finite differences in our DFT code, 2 runs (2 to 5 atoms): 39 to 121 s each on 8 vCPUs (AMD EPYC, Intel Xeon)."]}